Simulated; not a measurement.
{"formula": "CaMg2Au", "space_group": "Cmcm", "property": "electron–phonon coupling and superconductivity", "method": {"name": "Harmonic phonons and their coupling to the electrons by linear response in r²SCAN, without spin–orbit coupling, and then the isotropic Eliashberg equations, with an assumed μ* of 0.13, the conventional value (arXiv:cond-mat/9604124), which we take at the phonons' root mean square energy", "program": "dft", "known_error": "In our tests on 39 superconductors it gave 0.3 to 5.5 times the measured transition temperature, and typically 1.3 times, on 20 its λ was typically 1.5 times the value inferred from experiment, and a few metals that hardly superconduct, or don't, got transitions of up to 12 K."}, "notes": ["The mesh of phonons stands for a supercell 14 Å wide. The electrons' smearing of 0.4 eV, with which the phonons were calculated, can hide a weak charge-density wave. For the sums over the Fermi surface, the phonons and their coupling were interpolated onto a much denser mesh.", "With an eighth of the points on the mesh for the Fermi surface, λ comes out within 1%. The full mesh's density of states is within 3% of the converged one. The phonons' own mesh wasn't refined. At q = (0, 0, 0.5), q = (0, 1, 0.5) and q = (0.5, 0.5, 0) in the reciprocal axes of the cell that is given, where a distortion would double the primitive cell, the phonons are merely interpolated, so an instability there could be missed.", "Spin–orbit coupling is left out, which may matter with Au.", "A transition temperature of zero means that none was found down to 0.1 K."], "structure": {"cell": {"a": 4.343, "b": 10.653, "c": 8.259}, "sites": [["Ca", "4c", 0, 0.0566, 0.25], ["Mg", "8f", 0, 0.345, 0.0571], ["Au", "4c", 0, 0.7687, 0.25]], "relaxed_in": "r²SCAN", "starting_structure": "a calculated one from the Materials Cloud three-dimensional crystals database, as copied in the data set Massive Atomic Diversity"}, "values": {"electron_phonon_coupling_lambda": 0.25, "lambda_by_the_element_that_moves": {"Ca": 0.06, "Mg": 0.11, "Au": 0.09}, "three_lowest_branches_share_of_lambda_percent": 24, "most_strongly_coupled_share_of_the_zone_that_gives_half_of_lambda_percent": 44, "superconducting_temperature_K": 0.0, "superconducting_temperature_at_other_mu_star_K": {"0.10": 0, "0.16": 0}, "superconducting_temperature_anisotropic_K": 0.0, "sommerfeld_coefficient_with_phonon_enhancement_mJ_per_K2_per_mol_of_formula_units": 5.4, "states_of_both_spins_at_fermi_level_per_eV_per_atom": 0.46, "plasma_energy_eV": 4.7, "root_mean_square_fermi_speed_1e6_m_per_s": 0.66, "coupling_weighted_logarithmic_mean_phonon_energy_meV": 14, "coupling_weighted_root_mean_square_phonon_energy_meV": 19, "lambda_times_mean_square_phonon_energy_meV2": 88, "phonon_energy_below_which_half_of_lambda_lies_meV": 17, "highest_phonon_energy_meV": 32}, "ground_state": {"method": "r²SCAN", "program": "dft", "energy_above_hull_meV_per_atom": 0, "magnetic_order": "none"}, "run_times": {"this_property": ["r²SCAN single point, 2 runs (8 atoms): 11 s (72 k-points) and 52 s (480 k-points) on 4 vCPUs (Intel Xeon).", "r²SCAN relaxation (8 atoms, 240 k-points, 5 steps): 12 s on 16 vCPUs (Intel Xeon).", "r²SCAN DFPT electron–phonon coupling with its ground state, Boltzmann resistivity and Eliashberg equations (8 atoms, 96 k-points, 12-point q-mesh, 2,592-point fine k- and q-mesh): 34 min on 60 vCPUs (Intel Xeon).", "Together these used 34 vCPU-hours."]}}